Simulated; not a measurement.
{"formula": "FeGe4P4", "space_group": "P1", "property": "Bader charges", "method": {"name": "r²SCAN, with Bader's analysis of the density", "program": "our DFT code", "known_error": "In our tests on over 100 crystals, our DFT code's and VASP's mean charges of an element differed by 0.01 e in the median, and by about 0.3 e at most, in perchlorates, where our DFT code's match a calculation with all the electrons."}, "notes": ["Sites are numbered by element in the order of the structure's list, and are given only where an element's atoms differ by 0.05 e or more.", "A Bader charge is not an oxidation state: in a salt it's usually smaller, and in an alloy it also counts how the atoms share the space.", "Our own script averages the atoms' charges, and gives any maximum of the density on a bond between two like atoms of a non-metal or metalloid to those atoms.", "The remaining notes are on the crystal's structure and ground state.", "r²SCAN puts the magnetic metals Cr, Fe and Co too low in energy beside many of their compounds, so one that has been made can seem unstable, most of all where that element is among its competing phases."], "values": {"mean_charges_e": {"Fe": 0.26, "Ge": 0.54, "P": -0.6}, "charges_of_unlike_sites_e": {"Ge1": 0.67, "Ge2": 0.49, "Ge3": 0.49, "Ge4": 0.5, "P1": -0.59, "P2": -0.57, "P3": -0.55, "P4": -0.7}, "mean_basin_volumes_Å3": {"Fe": 11.6, "Ge": 16.1, "P": 20.0}}, "structure": {"cell": {"a": 5.015, "b": 5.696, "c": 6.232, "alpha": 85.43, "beta": 68.57, "gamma": 70.45}, "sites": [["Fe", "1a", 0, 0, 0], ["Ge", "1a", 0.2385, 0.3273, 0.4275], ["Ge", "1a", 0.3456, 0.5839, 0.8851], ["Ge", "1a", 0.6757, 0.7654, 0.2153], ["Ge", "1a", 0.8419, 0.963, 0.6921], ["P", "1a", 0.1503, 1.0018, 0.3008], ["P", "1a", 0.3185, 0.2039, 0.7722], ["P", "1a", 0.6429, 0.3807, 0.1135], ["P", "1a", 0.761, 0.6288, 0.5624]], "relaxed_in": "r²SCAN", "starting_structure": "a calculated one from the Alexandria database"}, "ground_state": {"method": "r²SCAN", "program": "our DFT code", "energy_above_hull_meV_per_atom": 72, "magnetic_order": "none"}, "notes_on_the_results": {"notes": ["The remaining notes are on the crystal's structure and ground state.", "At its size, the gap in r²SCAN is typically 20 to 40% too narrow, by our tests, and can be under half the real one."]}, "run_times": {"this_property": ["Our DFT code, r²SCAN single point with Bader charges (9 atoms, 280 k-points): 20 s on 16 vCPUs (AMD EPYC)."]}}